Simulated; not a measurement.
{"formula": "Na2CaPbF8", "space_group": "Pmmm", "property": "relaxed structure and formation energy", "method": {"name": "r²SCAN", "program": "dft", "known_error": "On oxides and halides in our tests, it missed measured formation enthalpies by 0.07 eV per atom and volumes by 1% on average. Its competing phases and elements may have used any of our builds. Put on one zero, their energies agreed within 0.13 meV per atom in nine of ten, but about one magnetic run in fifty ended in another state."}, "notes": ["A learned potential took the relaxation's first steps, and DFT finished it. No distortion of lower symmetry was looked for, except any that an order of spins or orbitals brings, so the crystal may be unstable against one.", "The values with spin–orbit coupling rest on a further run, with no atom moved. All the others leave it out. In our tests on four compounds of Pb, formation energies lay 0.12 eV per atom below measured enthalpies on average without the coupling, and 0.03 below with it.", "The hull is built from a list of measured and predicted phases of these elements, in the same method. Most of those were relaxed by a learned potential and then loosely by DFT, which in a few left the potential's cell as it was.", "Without spin–orbit coupling, which lowers free atoms of Tl, Pb, Bi and Po, the cohesive energy is too high.", "A label such as F1 counts that element's sites, in the structure's order.", "The formation energy is relative to bcc Na, fcc Ca, fcc Pb and F₂ molecules.", "Our list of phases has no other structure of this formula, so none was compared.", "The gap of a halide in r²SCAN is typically 25 to 35% too narrow, by our tests."], "structure": {"cell": {"a": 3.785, "b": 5.465, "c": 7.589}, "sites": [["Na", "2q", 0, 0, 0.2343], ["Ca", "1f", 0.5, 0.5, 0], ["Pb", "1h", 0.5, 0.5, 0.5], ["F", "2m", 0, 0.2586, 0], ["F", "2n", 0, 0.2753, 0.5], ["F", "4v", 0.5, 0.2672, 0.2758]], "relaxed_in": "r²SCAN", "before_relaxation": {"source": "a calculated one from the Alexandria database", "space_group": "Pmmm", "cell": {"a": 3.839, "b": 5.579, "c": 7.736}, "sites": [["Na", "2q", 0, 0, 0.2332], ["Ca", "1f", 0.5, 0.5, 0], ["Pb", "1h", 0.5, 0.5, 0.5], ["F", "2m", 0, 0.2601, 0], ["F", "2n", 0, 0.2757, 0.5], ["F", "4v", 0.5, 0.2684, 0.2755]]}}, "values": {"formation_energy_eV_per_atom": -2.947, "energy_above_hull_meV_per_atom": 47, "cohesive_energy_eV_per_atom": 4.12, "band_gap_eV": 1.82, "gap_is_direct": true, "least_direct_gap_eV": 1.82, "density_g_per_cm3": 4.71, "volume_Å3_per_atom": 13.08, "magnetic_order": "none", "formation_energy_with_spin_orbit_eV_per_atom": -2.922, "band_gap_with_spin_orbit_eV": 1.85, "least_direct_gap_with_spin_orbit_eV": 1.85, "dimensions_of_bonding": 3, "is_polar": false, "nearest_neighbours_Å": {"Pb–F": 2.12, "Na–F": 2.27, "Ca–F": 2.31}, "neighbours": {"Na": "8 F (2 at 2.27, 4 at 2.41 and 2 at 2.52 Å) [NaF₈ cube]", "Ca": "8 F (4 at 2.31 and 4 at 2.45 Å) [CaF₈ cube]", "Pb": "8 F (4 at 2.12 and 4 at 2.26 Å) [PbF₈ cube]", "F1": "2 Na at 2.27 Å and 2 Ca at 2.31 Å", "F2": "2 Pb at 2.26 Å (114° apart) and 2 Na at 2.52 Å", "F3": "1 Pb at 2.12 Å, 2 Na at 2.41 Å and 1 Ca at 2.45 Å"}, "shortest_distances_of_other_pairs_Å": {"Na–Na": 3.56, "Na–Ca": 3.77, "Ca–Ca": 3.78, "Pb–Pb": 3.78, "Ca–Pb": 3.79, "Na–Pb": 3.89}, "lowest_mixture_of_other_formulas": [{"formula": "Na2PbF6", "space_group": "P4_2/mnm", "share_of_atoms": 0.75, "formation_energy_eV_per_atom": -2.577, "structure_is_by_analogy": true}, {"formula": "CaF2", "space_group": "Fm-3m", "share_of_atoms": 0.25, "formation_energy_eV_per_atom": -4.245, "structure_is_from": "the Materials Project"}], "energy_above_that_mixture_meV_per_atom": 47}, "notes_on_the_results": {"notes": ["Through its 8 F, Na shares edges with 4 Na, 4 Ca and 4 Pb. Through its 8 F, Ca shares edges with 8 Na, 2 Ca and 2 Pb. Through its 8 F, Pb shares edges with 8 Na, 2 Ca and 2 Pb.", "No moments survive from a start with parallel spins.", "The band gap is direct, at Γ. The valence bands are as high at the zone-boundary point k = (0, 0, 0.5), to within 0.01 eV. Here k is in the reciprocal axes of the conventional cell."]}, "run_times": {"relaxation_and_ground_state": ["The learned potential PET-MAD, first guess at the structure, which DFT may not use (12 atoms): 13 s on 4 vCPUs (AMD EPYC).", "r²SCAN single point, 3 runs (12 atoms): from 8 s (54 k-points) to 18 s (240 k-points) on 4 vCPUs (Intel Xeon), summing to 40 s.", "r²SCAN relaxation (12 atoms, 60 k-points, 7 steps): 15 s on 4 vCPUs (Intel Xeon).", "r²SCAN single point with band energies, 2 runs (12 atoms, 60 k-points): 9 s (bands at 8 k-points) and 17 s (bands at 88 k-points) on 4 vCPUs (Intel Xeon).", "r²SCAN+SOC single point with band energies (12 atoms, 54 k-points, bands at 12 k-points): 10 s on 16 vCPUs (Intel Xeon).", "Together these used 8.9 vCPU-minutes."]}}